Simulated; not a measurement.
{"series": "Core levels after adsorption of ammonia and the primary amines, RNH2, on dried amorphous SiO₂, with strained, exposed Si and 1.4 free OH per nm²", "what_changes": "the group R", "about": "These values are gathered from the members' own records, and the series may have further members that aren't given here. A pair of members is compared in the methods that have both. The methods disagree on it if two put it in opposite orders, each by more than any stated margin, and it's otherwise too close to tell if one is within that margin. Signs are counted likewise. A percentage is null where the mean size is within the margin. Agreement between methods doesn't show that they're right.", "quantities": [{"quantity": "N 1s binding energy from the clean face's vacuum level, in eV", "methods_and_checks": ["Plane-wave PAW DFT in VASP 6.6.1, as the difference of total energies with and without a core hole, corrected on a surface for the hole's periodic images. Each functional takes the same structure, which r²SCAN+rVV10 in our DFT code relaxed, mostly from a learned potential's proposal. Each element's binding energies are tied to one measured line, so the functionals' agreement on their size shows little, and it's their changes between members that test them. The runs have a frozen core, and on our test molecules r²SCAN's 2p shifts of Al, Si, P and S were on average 6 to 7% larger than all-electron PySCF's, by up to 0.6 eV, and some metals' were off by as large a share or more. A small shift whose initial- and final-state parts nearly cancel can be off by a larger one. A member with unlike atoms of an element gives the sort that its note names. Unless the quantity names an element, that atom can be of another element from one member to the next, as the one that binds comes first. Outside metals each face has its own zero, its vacuum level, so a change of binding energy between faces includes that of their potentials, and spectra wouldn't show it as it stands. Members can differ in their site and coverage, and their own records have the known errors."], "members": [{"member": "NH3", "note": "1s of N in NH3, bonded to 3 H, and to Si of the surface; its sort is unchecked against measurements", "r²SCAN": 408.41, "HSE06": 408.46, "PBEsol": 408.3}, {"member": "BuNH2", "note": "1s of N in BuNH2, bonded to 2 H and C, and to Si of the surface; its sort is unchecked against measurements", "r²SCAN": 407.47, "HSE06": 407.53, "PBEsol": 407.44}, {"member": "aniline", "note": "1s of N in aniline, bonded to 2 H and C, and to Si of the surface; its sort is unchecked against measurements", "r²SCAN": 407.62, "HSE06": 407.69, "PBEsol": 407.57}], "agreement": {"margin": 0.1, "all methods": {"on_each_member's_sign": {"agree": 3, "disagree": 0}, "on_each_pair's_order": {"agree": 3, "disagree": 0}}, "HSE06 against r²SCAN": {"on_each_member's_sign": {"agree": 3, "disagree": 0}, "on_each_pair's_order": {"agree": 3, "disagree": 0}, "mean_difference": 0.06, "mean_absolute_difference_as_percent_of_the_mean_size": 0.0, "mean_absolute_difference_in_changes_between_members_as_percent_of_their_mean_size": 2.1}, "PBEsol against r²SCAN": {"on_each_member's_sign": {"agree": 3, "disagree": 0}, "on_each_pair's_order": {"agree": 3, "disagree": 0}, "mean_difference": -0.0633, "mean_absolute_difference_as_percent_of_the_mean_size": 0.0, "mean_absolute_difference_in_changes_between_members_as_percent_of_their_mean_size": 8.5}}}, {"quantity": "shift of the named atom's line from the free molecule's, in eV", "methods_and_checks": ["Plane-wave PAW DFT in VASP 6.6.1, as the difference of total energies with and without a core hole, corrected on a surface for the hole's periodic images. Each functional takes the same structure, which r²SCAN+rVV10 in our DFT code relaxed, mostly from a learned potential's proposal. Each element's binding energies are tied to one measured line, so the functionals' agreement on their size shows little, and it's their changes between members that test them. The runs have a frozen core, and on our test molecules r²SCAN's 2p shifts of Al, Si, P and S were on average 6 to 7% larger than all-electron PySCF's, by up to 0.6 eV, and some metals' were off by as large a share or more. A small shift whose initial- and final-state parts nearly cancel can be off by a larger one. A member with unlike atoms of an element gives the sort that its note names. Unless the quantity names an element, that atom can be of another element from one member to the next, as the one that binds comes first. Outside metals each face has its own zero, its vacuum level, so a change of binding energy between faces includes that of their potentials, and spectra wouldn't show it as it stands. Members can differ in their site and coverage, and their own records have the known errors."], "members": [{"member": "NH3", "note": "1s of N in NH3, bonded to 3 H, and to Si of the surface; counted from free NH3's N bonded to 3 H; its sort is unchecked against measurements", "r²SCAN": 2.89, "HSE06": 2.94, "PBEsol": 2.78}, {"member": "BuNH2", "note": "1s of N in BuNH2, bonded to 2 H and C, and to Si of the surface; counted from free BuNH2's N bonded to 2 H and C; its sort is unchecked against measurements", "r²SCAN": 2.72, "HSE06": 2.75, "PBEsol": 2.64}, {"member": "aniline", "note": "1s of N in aniline, bonded to 2 H and C, and to Si of the surface; counted from free aniline's N bonded to 2 H and C; its sort is unchecked against measurements", "r²SCAN": 2.34, "HSE06": 2.42, "PBEsol": 2.26}], "agreement": {"margin": 0.1, "all methods": {"on_each_member's_sign": {"agree": 3, "disagree": 0}, "on_each_pair's_order": {"agree": 3, "disagree": 0}}, "HSE06 against r²SCAN": {"on_each_member's_sign": {"agree": 3, "disagree": 0}, "on_each_pair's_order": {"agree": 3, "disagree": 0}, "mean_difference": 0.0533, "mean_absolute_difference_as_percent_of_the_mean_size": 2.0, "mean_absolute_difference_in_changes_between_members_as_percent_of_their_mean_size": 9.1}, "PBEsol against r²SCAN": {"on_each_member's_sign": {"agree": 3, "disagree": 0}, "on_each_pair's_order": {"agree": 3, "disagree": 0}, "mean_difference": -0.09, "mean_absolute_difference_as_percent_of_the_mean_size": 3.4, "mean_absolute_difference_in_changes_between_members_as_percent_of_their_mean_size": 5.5}}}, {"quantity": "shift from the substrate's own line, of a surface atom that the species has changed, in eV", "methods_and_checks": ["Plane-wave PAW DFT in VASP 6.6.1, as the difference of total energies with and without a core hole, corrected on a surface for the hole's periodic images. Each functional takes the same structure, which r²SCAN+rVV10 in our DFT code relaxed, mostly from a learned potential's proposal. Each element's binding energies are tied to one measured line, so the functionals' agreement on their size shows little, and it's their changes between members that test them. The runs have a frozen core, and on our test molecules r²SCAN's 2p shifts of Al, Si, P and S were on average 6 to 7% larger than all-electron PySCF's, by up to 0.6 eV, and some metals' were off by as large a share or more. A small shift whose initial- and final-state parts nearly cancel can be off by a larger one. A member with unlike atoms of an element gives the sort that its note names. Unless the quantity names an element, that atom can be of another element from one member to the next, as the one that binds comes first. Outside metals each face has its own zero, its vacuum level, so a change of binding energy between faces includes that of their potentials, and spectra wouldn't show it as it stands. Members can differ in their site and coverage, and their own records have the known errors."], "members": [{"member": "NH3", "note": "2p3/2 of surface Si bonded to 4 O, and to N of the species; its sort is unchecked against measurements", "r²SCAN": 0.62, "HSE06": 0.66, "PBEsol": 0.6}, {"member": "BuNH2", "note": "2p3/2 of surface Si bonded to 4 O, and to N of the species; its sort is unchecked against measurements", "r²SCAN": 0.41, "HSE06": 0.45, "PBEsol": 0.39}, {"member": "aniline", "note": "2p3/2 of surface Si bonded to 4 O, and to N of the species; its sort is unchecked against measurements", "r²SCAN": 0.43, "HSE06": 0.47, "PBEsol": 0.41}], "agreement": {"margin": 0.1, "all methods": {"on_each_member's_sign": {"agree": 3, "disagree": 0}, "on_each_pair's_order": {"agree": 2, "disagree": 0, "too_close_to_tell": 1}}, "HSE06 against r²SCAN": {"on_each_member's_sign": {"agree": 3, "disagree": 0}, "on_each_pair's_order": {"agree": 2, "disagree": 0, "too_close_to_tell": 1}, "mean_difference": 0.04, "mean_absolute_difference_as_percent_of_the_mean_size": 8.2, "mean_absolute_difference_in_changes_between_members_as_percent_of_their_mean_size": 0.0}, "PBEsol against r²SCAN": {"on_each_member's_sign": {"agree": 3, "disagree": 0}, "on_each_pair's_order": {"agree": 2, "disagree": 0, "too_close_to_tell": 1}, "mean_difference": -0.02, "mean_absolute_difference_as_percent_of_the_mean_size": 4.1, "mean_absolute_difference_in_changes_between_members_as_percent_of_their_mean_size": 0.0}}}, {"quantity": "C 1s binding energy from the clean face's vacuum level, in eV", "methods_and_checks": ["Plane-wave PAW DFT in VASP 6.6.1, as the difference of total energies with and without a core hole, corrected on a surface for the hole's periodic images. Each functional takes the same structure, which r²SCAN+rVV10 in our DFT code relaxed, mostly from a learned potential's proposal. Each element's binding energies are tied to one measured line, so the functionals' agreement on their size shows little, and it's their changes between members that test them. The runs have a frozen core, and on our test molecules r²SCAN's 2p shifts of Al, Si, P and S were on average 6 to 7% larger than all-electron PySCF's, by up to 0.6 eV, and some metals' were off by as large a share or more. A small shift whose initial- and final-state parts nearly cancel can be off by a larger one. A member with unlike atoms of an element gives the sort that its note names. Unless the quantity names an element, that atom can be of another element from one member to the next, as the one that binds comes first. Outside metals each face has its own zero, its vacuum level, so a change of binding energy between faces includes that of their potentials, and spectra wouldn't show it as it stands. Members can differ in their site and coverage, and their own records have the known errors."], "members": [{"member": "BuNH2", "note": "1s of C in BuNH2, bonded to 2 H, N and C; its sort is unchecked against measurements", "r²SCAN": 292.52, "HSE06": 292.58, "PBEsol": 292.48}, {"member": "aniline", "note": "1s of C in aniline, bonded to 2 C and N; its sort is unchecked against measurements", "r²SCAN": 292.13, "HSE06": 292.19, "PBEsol": 292.14}], "agreement": {"margin": 0.1, "all methods": {"on_each_member's_sign": {"agree": 2, "disagree": 0}, "on_each_pair's_order": {"agree": 1, "disagree": 0}}, "HSE06 against r²SCAN": {"on_each_member's_sign": {"agree": 2, "disagree": 0}, "on_each_pair's_order": {"agree": 1, "disagree": 0}, "mean_difference": 0.06, "mean_absolute_difference_as_percent_of_the_mean_size": 0.0, "mean_absolute_difference_in_changes_between_members_as_percent_of_their_mean_size": 0.0}, "PBEsol against r²SCAN": {"on_each_member's_sign": {"agree": 2, "disagree": 0}, "on_each_pair's_order": {"agree": 1, "disagree": 0}, "mean_difference": -0.015, "mean_absolute_difference_as_percent_of_the_mean_size": 0.0, "mean_absolute_difference_in_changes_between_members_as_percent_of_their_mean_size": 12.8}}}]}